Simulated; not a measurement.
{"formula": "Li2MgZrTe4", "space_group": "P2/m", "property": "spin–orbit splittings at the band edges", "method": {"name": "r²SCAN with spin–orbit coupling", "program": "dft", "known_error": "In our tests on 11 semiconductors with no atom heavier than tellurium, r²SCAN's split-off energies were typically 5% under the measured ones (in Carrier and Wei, arXiv:cond-mat/0403409), while its gaps are usually too narrow, and its spin splittings have had only one test against measurement (Sakano et al., arXiv:1205.3005)."}, "notes": ["The bands, and so the gap, were made self-consistent with spin–orbit coupling, with no atom moved.", "The remaining notes are on the crystal's structure and ground state.", "With spin–orbit coupling a gap in r²SCAN+rVV10 is usually too narrow, so it needn't be nearer the real one than the gap without."], "caution": "The crystal's structure or ground state is in some doubt; see the notes after the results.", "structure": {"cell": {"a": 7.217, "b": 4.143, "c": 7.303, "beta": 109.01}, "sites": [["Li", "1a", 0, 0, 0], ["Li", "1e", 0.5, 0.5, 0], ["Mg", "1f", 0, 0.5, 0.5], ["Zr", "1g", 0.5, 0, 0.5], ["Te", "2m", 0.2494, 0, 0.7414], ["Te", "2n", 0.2568, 0.5, 0.2532]], "relaxed_in": "r²SCAN+rVV10", "starting_structure": "a calculated one from the Alexandria database"}, "values": {"r²SCAN_gap_without_the_coupling_eV": 0.22, "r²SCAN_gap_with_the_coupling_eV": 0.0}, "ground_state": {"method": "r²SCAN+rVV10", "program": "dft", "energy_above_hull_meV_per_atom": 35, "magnetic_order": "none"}, "notes_on_the_results": {"notes": ["With the coupling any gap is under 0.05 eV in this functional, so there are no band edges to tell of.", "HSE06 with the coupling keeps a gap, of 0.18 eV.", "The remaining notes are on the crystal's structure and ground state.", "In r²SCAN+rVV10, a gap as narrow as this crystal's is often half the real one, or less."]}, "run_times": {"this_property": ["r²SCAN single point, 2 runs (8 atoms): 4 s (48 k-points) and 8 s (200 k-points) on 4 vCPUs (AMD EPYC).", "r²SCAN single point with band energies (8 atoms, 120 k-points, bands at 192 k-points): 8 s on 16 vCPUs (Intel Xeon).", "r²SCAN single point with band energies, 3 runs (8 atoms, 120 k-points): from 6 s (bands at 6 k-points) to 7 s (bands at 1 k-point) on 4 vCPUs (AMD EPYC), summing to 20 s.", "r²SCAN+SOC single point with band energies (8 atoms, 80 k-points, with a search for the band edges over many further k-points): 14 s on 16 vCPUs (AMD EPYC).", "Together these used 8.0 vCPU-minutes."]}}